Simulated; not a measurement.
{"formula": "Cu3AuAl2", "space_group": "C2/m", "property": "electric field gradients and quadrupole couplings", "method": {"name": "r²SCAN", "program": "dft", "known_error": "These runs use's own PAW data, which differ from the ground state's."}, "notes": ["The gradients are for atoms at rest. Vzz is the tensor's principal value of largest size. A coupling is the size of eQVzz/h, for the isotope's tabulated quadrupole moment Q (Stone, IAEA, INDC(NDS)-0833, 2021). A site's number counts its element's sites in the structure's order.", "Spin–orbit coupling is left out, which can move the gradients at and beside Au. In our tests it moved some heavy elements' by next to nothing, and Bi's in Bi₂Se₃ by over half."], "caution": "Some of these results are doubtful; see the notes after them.", "values": {"sites": {"Cu1": {"Vzz_1e21_V_per_m2": 2.63, "asymmetry": 0.59, "isotope": "63Cu", "quadrupole_coupling_size_MHz": 14.0, "highest_NQR_line_MHz": 7.39}, "Cu2": {"Vzz_1e21_V_per_m2": -1.87, "asymmetry": 0.96, "isotope": "63Cu", "quadrupole_coupling_size_MHz": 9.95, "highest_NQR_line_MHz": 5.68}, "Cu3": {"Vzz_1e21_V_per_m2": 1.77, "asymmetry": 0.79, "isotope": "63Cu", "quadrupole_coupling_size_MHz": 9.41, "highest_NQR_line_MHz": 5.17}, "Au": {"Vzz_1e21_V_per_m2": -5.48, "asymmetry": 0.37, "Vzz_axis": "at 33° to its shortest bond (to Al)", "isotope": "197Au", "quadrupole_coupling_size_MHz": 72.5, "highest_NQR_line_MHz": 37.1}, "Al1": {"Vzz_1e21_V_per_m2": 0.59, "asymmetry": 0.72, "isotope": "27Al", "quadrupole_coupling_size_MHz": 2.09, "highest_NQR_line_MHz": 0.579}, "Al2": {"Vzz_1e21_V_per_m2": 0.67, "asymmetry": 0.68, "isotope": "27Al", "quadrupole_coupling_size_MHz": 2.38, "highest_NQR_line_MHz": 0.664}}}, "structure": {"cell": {"a": 11.986, "b": 3.924, "c": 7.905, "beta": 119.03}, "sites": [["Cu", "4i", 0.0465, 0, 0.3878], ["Cu", "4i", 0.2868, 0, 0.6059], ["Cu", "4i", 0.3852, 0, 0.3865], ["Au", "4i", 0.137, 0, 0.1184], ["Al", "4i", 0.1981, 0, 0.839], ["Al", "4i", 0.4785, 0, 0.1596]], "relaxed_in": "r²SCAN", "starting_structure": "a calculated one from the Alexandria database"}, "ground_state": {"method": "r²SCAN", "program": "dft", "energy_above_hull_meV_per_atom": 95, "magnetic_order": "none"}, "notes_on_the_results": {"notes": ["At Au, a coarser mesh of k-points changes the gradient by 8%.", "By Löwdin's projections in the DFT code, Au's d orbitals hold 9.58 electrons, and dxy + dx²−y² − (dxz + dyz)/2 − dz² is +0.01, with z along the axis of Vzz. These counts move charge from anions to cations, so they compare only between sites with like neighbours, and to about 0.03 electron. A positive imbalance makes Vzz more positive, but uneven p orbitals, which aren't counted, often outweigh it.", "The gradient at Au is less sure than the known error says. Those of linear gold(I) were 11 to 38% too small, and those of square-planar gold(III) up to 1.9 mm/s off, most of all where the measured one is near zero.", "At Cu1, Cu2, Cu3, Al1 and Al2, a coarser mesh of k-points may change the gradient by up to a quarter, or by 0.04 × 10²¹ V/m² where it is small.", "Where the asymmetry is near 1, Vzz's sign and axis say little."]}, "run_times": {"this_property": ["r²SCAN single point with electric field gradients (12 atoms, 1,152 k-points): 2.4 min on 4 vCPUs (Intel Xeon).", "r²SCAN single point with electric field gradients on a coarser k-mesh as a check (12 atoms, 640 k-points): 74 s on 4 vCPUs (Intel Xeon).", "r²SCAN single point (12 atoms, 648 k-points): 29 s on 16 vCPUs (Intel Xeon).", "Together these used 22 vCPU-minutes."]}}